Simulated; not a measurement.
{"formula": "BaAgGe", "space_group": "Imm2", "property": "electric field gradients and quadrupole couplings", "method": {"name": "r²SCAN", "program": "dft", "known_error": "In our tests on 74 crystals, 83 quadrupole couplings of various elements lay typically 10% from the measured ones, and within 25% four times in five, though small ones can be far off."}, "notes": ["The gradients are for atoms at rest. Vzz is the tensor's principal value of largest size. A coupling is the size of eQVzz/h, for the isotope's tabulated quadrupole moment Q (Stone, IAEA, INDC(NDS)-0833, 2021). A site's number counts its element's sites in the structure's order."], "caution": "Some of these results are doubtful; see the notes after them.", "values": {"sites": {"Ba1": {"Vzz_1e21_V_per_m2": 4.66, "asymmetry": 0.27, "Vzz_axis": "along c", "isotope": "137Ba", "quadrupole_coupling_size_MHz": 26.6, "highest_NQR_line_MHz": 13.5}, "Ba2": {"Vzz_1e21_V_per_m2": -3.44, "asymmetry": 0.49, "Vzz_axis": "along b", "isotope": "137Ba", "quadrupole_coupling_size_MHz": 19.6, "highest_NQR_line_MHz": 10.2}, "Ag": {"Vzz_1e21_V_per_m2": 17.9, "asymmetry": 0.25}, "Ge": {"Vzz_1e21_V_per_m2": 8.19, "asymmetry": 0.07, "isotope": "73Ge", "quadrupole_coupling_size_MHz": 38.8, "highest_NQR_line_MHz": 6.46}}}, "structure": {"cell": {"a": 4.879, "b": 7.833, "c": 8.323}, "sites": [["Ba", "2a", 0, 0, 0], ["Ba", "2b", 0, 0.5, 0.0842], ["Ag", "4d", 0, 0.2057, 0.3768], ["Ge", "4d", 0, 0.324, 0.7136]], "relaxed_in": "r²SCAN", "starting_structure": "a calculated one from the Open Quantum Materials Database"}, "ground_state": {"method": "r²SCAN", "program": "dft", "energy_above_hull_meV_per_atom": 33, "magnetic_order": "none"}, "notes_on_the_results": {"notes": ["At Ag and Ge, a coarser mesh of k-points may change the gradient by up to a quarter, or by 0.04 × 10²¹ V/m² where it is small."]}, "run_times": {"this_property": ["r²SCAN single point with electric field gradients, 2 runs (6 atoms): 13 s (1,215 k-points) and 36 s (2,592 k-points) on 16 vCPUs."]}}